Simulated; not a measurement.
{"formula": "Cs7Fe2O8", "space_group": "P2_1/c", "property": "Bader charges", "method": {"name": "r²SCAN+U (U = 2.5 eV on Fe), with Bader's analysis of the density", "program": "our DFT code", "known_error": "In our tests on over 100 crystals, our DFT code's and VASP's mean charges of an element differed by 0.01 e in the median, and by about 0.3 e at most, in perchlorates, where our DFT code's match a calculation with all the electrons."}, "notes": ["Sites are numbered by element in the order of the structure's list, and are given only where an element's atoms differ by 0.05 e or more.", "A Bader charge is not an oxidation state: in a salt it's usually smaller, and in an alloy it also counts how the atoms share the space.", "Our own script averages the atoms' charges, and gives any maximum of the density on a bond between two like atoms of a non-metal or metalloid to those atoms.", "The remaining notes are on the crystal's structure and ground state.", "In our tests on oxides, the gap in r²SCAN with a U missed measured ones by 0.5 eV on average, and was about as often too wide as too narrow.", "r²SCAN+U can choose the wrong magnetic order, or give one to a crystal that really has none."], "caution": "The crystal's structure or ground state is in some doubt; see the notes after the results.", "values": {"mean_charges_e": {"Cs": 0.83, "Fe": 1.77, "O": -1.17}, "charges_of_unlike_sites_e": {"Fe1": 1.8, "Fe2": 1.74, "O1": -1.26, "O2": -1.1, "O3": -1.09, "O4": -1.23, "O5": -1.25, "O6": -1.09, "O7": -1.11, "O8": -1.24}, "mean_basin_volumes_Å3": {"Cs": 34.2, "Fe": 8.7, "O": 17.8}}, "structure": {"cell": {"a": 6.632, "b": 11.084, "c": 21.747, "beta": 92.32}, "sites": [["Cs", "4e", 0.1024, 0.0561, 0.1251], ["Cs", "4e", 0.114, 0.6675, 0.8039], ["Cs", "4e", 0.1992, 0.0594, 0.451], ["Cs", "4e", 0.2798, 0.7167, 0.1334], ["Cs", "4e", 0.307, 0.1074, 0.9665], ["Cs", "4e", 0.3735, 0.5039, 0.2872], ["Cs", "4e", 0.394, 0.1459, 0.61], ["Fe", "4e", 0.2236, 0.1662, 0.2914], ["Fe", "4e", 0.2194, 0.726, 0.4722], ["O", "4e", 0.0044, 0.696, 0.9365], ["O", "4e", -0.0078, 0.5885, 0.2314], ["O", "4e", 0.1789, 0.2158, 0.8403], ["O", "4e", 0.2111, 0.6153, 0.5323], ["O", "4e", 0.3124, 0.641, 0.4076], ["O", "4e", 0.3355, 0.2414, 0.2324], ["O", "4e", 0.3675, 0.049, 0.3216], ["O", "4e", 0.3658, 0.6547, 0.0093]], "relaxed_in": "r²SCAN+U (U = 2.5 eV on Fe)", "starting_structure": "a calculated one from the Materials Cloud three-dimensional crystals database, as copied in the data set Massive Atomic Diversity"}, "ground_state": {"method": "r²SCAN+U", "program": "our DFT code", "energy_above_hull_meV_per_atom": 0, "magnetic_order": "ferromagnetic", "kind_of_order_is_decided_in_this_method": false}, "notes_on_the_results": {"notes": ["The remaining notes are on the crystal's structure and ground state.", "The magnetic order is undecided, since the lowest states are too close to rank with confidence."]}, "run_times": {"this_property": ["Our DFT code, r²SCAN+U single point with Bader charges (68 atoms, 36 k-points, spin-polarised): 6.4 min on 16 vCPUs (AMD EPYC)."]}}